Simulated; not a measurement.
{"formula": "FrLiI2", "space_group": "P4/nmm", "property": "band gap", "method": {"name": "HSE06, without phonons or spin–orbit coupling, but for the values that name the coupling", "program": "dft"}, "notes": ["The change that spin–orbit coupling makes to the gap is from HSE06 made self-consistent with it.", "The remaining notes are on the crystal's structure and ground state.", "Nearly all the compounds of Fr from which the hull is built are copies of like elements' compounds, so a missing competing phase is likelier than usual."], "values": {"band_gap_eV": 4.4, "gap_type": "indirect", "valence_top_at": "A", "conduction_bottom_at": "Γ", "least_direct_gap_eV": 4.77, "least_direct_gap_at": "Γ", "band_gap_with_spin_orbit_eV": 4.31, "least_direct_gap_with_spin_orbit_eV": 4.38}, "structure": {"origin_choice": 2, "cell": {"a": 5.6, "c": 10.589}, "sites": [["Fr", "2c", 0.25, 0.25, 0.2933], ["Li", "2c", 0.25, 0.25, 0.9135], ["I", "2a", 0.75, 0.25, 0], ["I", "2c", 0.25, 0.25, 0.6581]], "relaxed_in": "r²SCAN+rVV10", "starting_structure": "a guess, made by putting other elements into another crystal's structure, with its cell estimated from like compounds, by learned potentials and a fit to DFT's volumes"}, "ground_state": {"method": "r²SCAN+rVV10", "program": "dft", "energy_above_hull_meV_per_atom": 7, "band_gap_eV": 4.02, "band_gap_with_spin_orbit_eV": 3.94, "magnetic_order": "none"}, "notes_on_the_results": {"on_the_method": {"known_error": "In our tests on ten ionic halides to which it gave 4 to 6 eV, HSE06 was 1.1 to 2.6 eV narrower than the measured band gap."}}, "run_times": {"this_property": ["HSE06 single point with band energies, 2 runs (8 atoms, 18 k-points, bands at 2 k-points): 18 to 22 s each on 16 vCPUs (Intel Xeon).", "HSE06+SOC single point with band energies (8 atoms, 18 k-points, bands at 2 k-points): 6.6 min on 32 vCPUs (Intel Xeon).", "Together these used 3.7 vCPU-hours."]}}